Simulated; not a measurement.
{"formula": "NbRh5Si", "space_group": "P4/mmm", "property": "plasma frequency and Fermi velocity", "method": {"name": "r²SCAN", "program": "The DFT code and BoltzTraP2 26.3.1", "known_error": "In our tests on 28 metals, its plasma frequencies missed the measured ones by 13% in the median and were mostly too high, most of all in the magnets Fe and FeSn, at 1.7 and 2.6 times the measured."}, "notes": ["BoltzTraP2 interpolated the bands from 480 irreducible k-points. The sums over the Fermi surface are at 300 K, without spin–orbit coupling. The plasma frequency is Drude's, unscreened. All electrons are taken to have one mean free path λ, which isn't calculated. Correlations that make electrons heavier are left out."], "structure": {"cell": {"a": 3.919, "c": 6.59}, "sites": [["Nb", "1a", 0, 0, 0], ["Rh", "1c", 0.5, 0.5, 0], ["Rh", "4i", 0, 0.5, 0.2872], ["Si", "1d", 0.5, 0.5, 0.5]], "relaxed_in": "r²SCAN", "starting_structure": "a calculated one from the Alexandria database"}, "values": {"plasma_frequency_eV": 4.95, "rms_fermi_velocity_1e5_m_per_s": 4.93, "resistivity_times_mean_free_path_1e-16_ohm_m2": 11.2, "lowest_plasma_frequency_eV": 4.89, "highest_plasma_frequency_eV": 5.05, "resistivity_times_mean_free_path_along_best_axis_1e-16_ohm_m2": 10.6, "resistivity_times_mean_free_path_along_worst_axis_1e-16_ohm_m2": 11.5}, "ground_state": {"method": "r²SCAN", "program": "dft", "energy_above_hull_meV_per_atom": 33, "magnetic_order": "none"}, "notes_on_the_results": {"notes": ["The plasma frequency is 4.89 eV in the ab plane and 5.05 along c, with a root mean square of 4.95. On their own k-mesh, these sums have 0.56 states per eV and atom at the Fermi level.", "The resistivity times λ is 11.5 × 10⁻¹⁶ Ω m² in the ab plane and 10.6 along c, with a harmonic mean of 11.2."]}, "run_times": {"this_property": ["r²SCAN single point with band energies, 2 runs (7 atoms, 392 k-points): 10 s (bands at 84 k-points) and 20 s (bands at 192 k-points) on 4 vCPUs (Intel Xeon).", "r²SCAN single point with band energies, 3 runs (7 atoms, 392 k-points): from 7 s (bands at 480 k-points) to 10 s (bands at 320 k-points) on 16 vCPUs, summing to 24 s.", "BoltzTraP2, band interpolation and Boltzmann transport, 3 runs (7 atoms, 8 bands): from 12 s (84 irreducible k-points) to 17 s (480 irreducible k-points) on 4 vCPUs (Intel Xeon), summing to 42 s.", "Together these used 11 vCPU-minutes."]}}